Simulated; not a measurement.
{"formula": "Mn2Zn5Ga", "space_group": "Pbam", "property": "magnetic ground state among collinear orders", "method": {"name": "r²SCAN", "program": "dft", "known_error": "On metals of V to Ni other than oxides and halides in our tests, it told rightly whether a magnet has a net moment or is an antiferromagnet in 82 of 96, made strong magnets' net moments 14% too large on average, and gave moments to 13 of 22 that have no magnetic order. Its competing phases and elements may have used any of our builds. Put on one zero, their energies agreed within 0.13 meV per atom in nine of ten, but about one magnetic run in fifty ended in another state."}, "notes": ["The moments are spins alone, and a site's is that within a sphere whose radius is about 0.4 of its atom's shortest bond.", "A label such as Zn2 counts that element's sites, in the structure's order.", "Plain r²SCAN's moments in the antiferromagnetic metals that we tested were about right where the measured ones are large, but 1 to 2 μB too high where those are about 2 μB or less. Plain r²SCAN also gives moments, small or large, to many metals that have no magnetic order."], "caution": "Some of these results are doubtful; see the notes after them.", "values": {"magnetic_order": "antiferromagnetic", "kind_of_order_is_decided_in_this_method": true, "net_moment_μB_per_formula_unit": 0.0, "site_moments_μB": {"Mn": [3.51, -3.51], "Zn2": [0.04, -0.04]}, "list_of_orders": [{"order": "the ground state's order (spins opposed in all of the Mn–Mn pairs at 3.67 Å, all at 3.77 Å, all at 3.88 Å and none at 3.90 Å)", "energy_meV_per_magnetic_atom": -1.1}, {"order": "parallel spins", "energy_meV_per_magnetic_atom": 0}, {"order": "spins opposed in all of the Mn–Mn pairs at 3.67 Å, all at 3.77 Å, none at 3.88 Å and half at 3.90 Å", "energy_meV_per_magnetic_atom": 2.9}, {"order": "spins opposed in 1/4 of the Mn–Mn pairs at 3.67 Å, none at 3.77 Å, 1/4 at 3.88 Å and 1/4 at 3.90 Å", "energy_meV_per_magnetic_atom": 30}]}, "structure": {"cell": {"a": 5.498, "b": 10.743, "c": 3.79}, "sites": [["Mn", "4g", 0.2392, 0.3752, 0], ["Zn", "2b", 0, 0, 0.5], ["Zn", "4g", 0.2382, 0.1262, 0], ["Zn", "4h", 0.0091, 0.7517, 0.5], ["Ga", "2d", 0, 0.5, 0.5]], "relaxed_in": "r²SCAN", "starting_structure": "a calculated one from the Alexandria database"}, "ground_state": {"method": "r²SCAN", "program": "dft", "energy_above_hull_meV_per_atom": 0}, "notes_on_the_results": {"notes": ["By their coarse meshes of k-points, the list's energies can be several meV off.", "Spins are opposed in all of the Mn–Mn pairs at 3.76 Å and in all at 3.79 Å.", "This is the lowest state found from 15 collinear starts. The list's distances and energies, per Mn, are from rougher runs with fewer k-points, on the structure relaxed from parallel spins. With the two compared states relaxed and with the full k-points, this state lies 13.4 meV per Mn below parallel spins. The list leaves out further states, from +36 up.", "By our own fit to the orders' energies, the couplings compete. So a non-collinear order, which this search leaves out, is likely to be lower.", "This order ends lower than in the list, after a relaxation that strains the crystal by up to 1.5% and shifts atoms by up to 0.04 Å."]}}